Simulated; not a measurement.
{"formula": "LiYb2Cl5", "space_group": "C2/c", "property": "band gap under pressure", "method": {"name": "r²SCAN, from cells of slightly less and more volume with the shape and atoms relaxed, at 0 K", "program": "dft", "known_error": "In our tests of r²SCAN on nine mostly stiff crystals without moments, the gap's dE/d ln V was on average 1.0 eV from the measured one and its dE/dP 7 meV per GPa, though a soft crystal's error per GPa can be many times that."}, "notes": ["The slopes leave out spin–orbit coupling, which can change them.", "The remaining notes are on the crystal's structure and ground state.", "r²SCAN binds trivalent Yb too weakly, by about 0.6 eV for each Yb atom beyond its usual error, and divalent YbCl₂ by 0.4, in our tests against measurement.", "r²SCAN puts ytterbium's filled 4f states too high, so the real gap may be much wider than r²SCAN's.", "With spin–orbit coupling a gap in r²SCAN is usually too narrow, so it needn't be nearer the real one than the gap without."], "values": {"gap_slope_with_pressure_meV_per_GPa": 119, "gap_slope_with_log_volume_eV": -4.7, "least_direct_gap_slope_with_log_volume_eV": -4.72, "hydrostatic_bulk_modulus_GPa": 39.5}, "structure": {"cell": {"a": 15.224, "b": 6.469, "c": 7.112, "beta": 95.66}, "sites": [["Li", "4c", 0.25, 0.25, 0], ["Yb", "8f", 0.1036, 0.2257, 0.5697], ["Cl", "4e", 0, 0.0681, 0.25], ["Cl", "8f", 0.0915, 0.3812, 0.925], ["Cl", "8f", 0.219, 0.0727, 0.3159]], "relaxed_in": "r²SCAN", "starting_structure": "a calculated one from the Materials Project"}, "ground_state": {"method": "r²SCAN", "program": "dft", "energy_above_hull_meV_per_atom": 6, "band_gap_eV": 1.59, "band_gap_with_spin_orbit_eV": 1.03, "magnetic_order": "none"}, "notes_on_the_results": {"notes": ["With 2% less and more volume (steps of 0.02 in ln V), and the shape and atoms relaxed, the pressure changes by +0.83 and −0.75 GPa, which is a bulk modulus of 39.5 GPa. Each 1% of volume changes a by 0.38%, b by 0.38% and c by 0.22%, and the angles too.", "The r²SCAN gap changes by +96 meV when squeezed and by −91 meV when stretched, so dE/d ln V is −4.70 eV and dE/dP is 119.1 meV per GPa.", "The gap stays direct, so the least direct gap has nearly the same slope."]}, "run_times": {"this_property": ["r²SCAN relaxation in a fixed cell, 9 runs (16 atoms, 120 k-points): from 35 s (2 steps) to 66 s (5 steps) on 16 vCPUs (AMD EPYC), summing to 7.3 min.", "r²SCAN single point with band energies, 3 runs (16 atoms, 36 k-points, bands at 43 k-points): 10 to 11 s each on 16 vCPUs (AMD EPYC), summing to 32 s.", "Together these used 2.1 vCPU-hours."]}}